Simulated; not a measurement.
{"series": "Ions by the loss of O from RuO2Hₙ, in the gas", "what_changes": "the number of H ligands, n", "about": "These values are gathered from the members' own records, and the series may have further members that aren't given here. A pair of members is compared in the methods that have both. The methods disagree on it if two put it in opposite orders, each by more than any stated margin, and it's otherwise too close to tell if one is within that margin. Signs are counted likewise. A percentage is null where the mean size is within the margin. Agreement between methods doesn't show that they're right.", "quantities": [{"quantity": "the threshold at 0 K of dissociative attachment, with the electron on what is lost, in eV", "methods_and_checks": ["A threshold is the least energy that an electron has to bring for the parts at rest, with no barrier or resonance calculated, and a negative one means that the step gives out energy. Single points in PySCF, in a triple-zeta basis with diffuse functions (quadruple zeta for CCSD(T)), on ωB97X-D3(BJ) structures, with a shared spin–orbit shift and, unless the value is vertical, zero-point energy. A member may never have been made. Each ion has the lowest form that any start reached. Other isomers weren't searched for, and may lie lower. Thresholds of attachment aren't checked against measurements."], "members": [{"member": "e⁻ + RuO2 → RuO + O⁻", "note": "ωB97M-V is 0.38 eV from CCSD(T) for this value, so the main value is unsure. CCSD(T) is unsure, since its triples move it by 0.91 eV for this value.", "ωB97M-V": 3.76, "PBE0-D3(BJ)": 3.59, "r²SCAN-D4": 3.67, "B2GP-PLYP-D3(BJ)": 4.2, "CCSD(T)": 4.13}, {"member": "e⁻ + RuO2H → Ru(O)H + O⁻", "note": "ωB97M-V is 0.62 eV from CCSD(T) for this value, so the main value is unsure. CCSD(T) is unsure, since its triples move it by 0.83 eV for this value.", "ωB97M-V": 3.4, "PBE0-D3(BJ)": 3.53, "r²SCAN-D4": 3.92, "B2GP-PLYP-D3(BJ)": 4.16, "CCSD(T)": 4.02}, {"member": "e⁻ + RuO2H2 → Ru(O)H2 + O⁻", "note": "ωB97M-V is 0.66 eV from CCSD(T) for this value, so the main value is unsure. CCSD(T) is unsure, since its triples move it by 0.79 eV for this value.", "ωB97M-V": 3.61, "PBE0-D3(BJ)": 3.76, "r²SCAN-D4": 4.13, "B2GP-PLYP-D3(BJ)": 4.45, "CCSD(T)": 4.28}], "agreement": {"margin": 0.05, "all methods": {"on_each_member's_sign": {"agree": 3, "disagree": 0}, "on_each_pair's_order": {"agree": 1, "disagree": 2}}, "PBE0-D3(BJ) against ωB97M-V": {"on_each_member's_sign": {"agree": 3, "disagree": 0}, "on_each_pair's_order": {"agree": 2, "disagree": 1}, "mean_difference": 0.0367, "mean_absolute_difference_as_percent_of_the_mean_size": 4.2, "mean_absolute_difference_in_changes_between_members_as_percent_of_their_mean_size": 88.9}, "r²SCAN-D4 against ωB97M-V": {"on_each_member's_sign": {"agree": 3, "disagree": 0}, "on_each_pair's_order": {"agree": 1, "disagree": 2}, "mean_difference": 0.317, "mean_absolute_difference_as_percent_of_the_mean_size": 10.5, "mean_absolute_difference_in_changes_between_members_as_percent_of_their_mean_size": 169.4}, "B2GP-PLYP-D3(BJ) against ωB97M-V": {"on_each_member's_sign": {"agree": 3, "disagree": 0}, "on_each_pair's_order": {"agree": 1, "disagree": 1, "too_close_to_tell": 1}, "mean_difference": 0.68, "mean_absolute_difference_as_percent_of_the_mean_size": 18.9, "mean_absolute_difference_in_changes_between_members_as_percent_of_their_mean_size": 111.1}, "CCSD(T) against ωB97M-V": {"on_each_member's_sign": {"agree": 3, "disagree": 0}, "on_each_pair's_order": {"agree": 2, "disagree": 1}, "mean_difference": 0.553, "mean_absolute_difference_as_percent_of_the_mean_size": 15.4, "mean_absolute_difference_in_changes_between_members_as_percent_of_their_mean_size": 83.3}}}, {"quantity": "the threshold at 0 K of dissociative ionisation, in eV", "methods_and_checks": ["A threshold is the least energy that an electron has to bring for the parts at rest, with no barrier or resonance calculated, and a negative one means that the step gives out energy. Single points in PySCF, in a triple-zeta basis with diffuse functions (quadruple zeta for CCSD(T)), on ωB97X-D3(BJ) structures, with a shared spin–orbit shift and, unless the value is vertical, zero-point energy. A member may never have been made. Each ion has the lowest form that any start reached. Other isomers weren't searched for, and may lie lower. The check that follows covers only the members that are marked as within it. On 16 measured thresholds of dissociative ionisation (of halomethanes, three hydrides and three carbonyls), ωB97M-V is off by a mean of 0.25 eV (2.1%), which passes the limit of 3% that was set beforehand, as do its trends."], "members": [{"member": "e⁻ + RuO2 → RuO⁺ + O + 2 e⁻", "note": "The methods disagree on the spin of RuO⁺: the quartet is lower in PBE0-D3(BJ) and r²SCAN-D4, by up to 0.39 eV. The relaxed RuO⁺ is taken as the doublet in every method. ωB97M-V is 0.50 eV from CCSD(T) for this value, so the main value is unsure. Its own record has more doubts.", "ωB97M-V": 13.56, "PBE0-D3(BJ)": 13.77, "r²SCAN-D4": 14.3, "B2GP-PLYP-D3(BJ)": 14.01, "CCSD(T)": 14.05}, {"member": "e⁻ + RuO2H → Ru(O)H⁺ + O + 2 e⁻", "note": "ωB97M-V is 0.54 eV from CCSD(T) for this value, so the main value is unsure. CCSD(T) is unsure, since its triples move it by 0.92 eV for this value. Its own record has more doubts.", "ωB97M-V": 13.9, "PBE0-D3(BJ)": 14.07, "r²SCAN-D4": 14.66, "B2GP-PLYP-D3(BJ)": 14.54, "CCSD(T)": 14.44}, {"member": "e⁻ + RuO2H2 → Ru(O)H2⁺ (rearranged) + O + 2 e⁻", "note": "Ru(O)H2⁺ has 1 stretched or broken Ru–H bond (2.52 Å) and 1 new O–H contact at a bonding distance (0.97 Å). So this value isn't comparable with an intact ion's. ωB97M-V is 0.85 eV from CCSD(T) for this value, so the main value is unsure. CCSD(T) is unsure, since its triples move it by 1.41 eV for this value.", "ωB97M-V": 12.93, "PBE0-D3(BJ)": 13.07, "r²SCAN-D4": 13.92, "B2GP-PLYP-D3(BJ)": 14.11, "CCSD(T)": 13.79}], "agreement": {"margin": 0.05, "all methods": {"on_each_member's_sign": {"agree": 3, "disagree": 0}, "on_each_pair's_order": {"agree": 2, "disagree": 1}}, "PBE0-D3(BJ) against ωB97M-V": {"on_each_member's_sign": {"agree": 3, "disagree": 0}, "on_each_pair's_order": {"agree": 3, "disagree": 0}, "mean_difference": 0.173, "mean_absolute_difference_as_percent_of_the_mean_size": 1.3, "mean_absolute_difference_in_changes_between_members_as_percent_of_their_mean_size": 7.2}, "r²SCAN-D4 against ωB97M-V": {"on_each_member's_sign": {"agree": 3, "disagree": 0}, "on_each_pair's_order": {"agree": 3, "disagree": 0}, "mean_difference": 0.83, "mean_absolute_difference_as_percent_of_the_mean_size": 6.2, "mean_absolute_difference_in_changes_between_members_as_percent_of_their_mean_size": 25.8}, "B2GP-PLYP-D3(BJ) against ωB97M-V": {"on_each_member's_sign": {"agree": 3, "disagree": 0}, "on_each_pair's_order": {"agree": 2, "disagree": 1}, "mean_difference": 0.757, "mean_absolute_difference_as_percent_of_the_mean_size": 5.6, "mean_absolute_difference_in_changes_between_members_as_percent_of_their_mean_size": 75.3}, "CCSD(T) against ωB97M-V": {"on_each_member's_sign": {"agree": 3, "disagree": 0}, "on_each_pair's_order": {"agree": 3, "disagree": 0}, "mean_difference": 0.63, "mean_absolute_difference_as_percent_of_the_mean_size": 4.7, "mean_absolute_difference_in_changes_between_members_as_percent_of_their_mean_size": 38.1}}}, {"quantity": "the threshold at 0 K of dissociative attachment, with the electron on what remains, in eV", "methods_and_checks": ["A threshold is the least energy that an electron has to bring for the parts at rest, with no barrier or resonance calculated, and a negative one means that the step gives out energy. Single points in PySCF, in a triple-zeta basis with diffuse functions (quadruple zeta for CCSD(T)), on ωB97X-D3(BJ) structures, with a shared spin–orbit shift and, unless the value is vertical, zero-point energy. A member may never have been made. Each ion has the lowest form that any start reached. Other isomers weren't searched for, and may lie lower. Thresholds of attachment aren't checked against measurements."], "members": [{"member": "e⁻ + RuO2 → RuO⁻ + O", "note": "CCSD(T) is unsure, since its triples move it by 0.88 eV for this value. In the reference determinant of B2GP-PLYP-D3(BJ), RuO⁻ is a mixture of spins (⟨S²⟩ is 4.10, against 3.75 for a pure quartet), which makes B2GP-PLYP-D3(BJ) less sure.", "ωB97M-V": 3.91, "PBE0-D3(BJ)": 3.78, "r²SCAN-D4": 3.9, "B2GP-PLYP-D3(BJ)": 4.4, "CCSD(T)": 4.08}, {"member": "e⁻ + RuO2H → Ru(O)H⁻ + O", "note": "ωB97M-V is 0.47 eV from CCSD(T) for this value, so the main value is unsure. CCSD(T) is unsure, since its triples move it by 0.80 eV for this value. Its own record has more doubts.", "ωB97M-V": 3.5, "PBE0-D3(BJ)": 3.62, "r²SCAN-D4": 4.08, "B2GP-PLYP-D3(BJ)": 4.36, "CCSD(T)": 3.97}, {"member": "e⁻ + RuO2H2 → Ru(O)H2⁻ + O", "note": "ωB97M-V is 0.63 eV from CCSD(T) for this value, so the main value is unsure. CCSD(T) is unsure, since its triples move it by 0.86 eV for this value.", "ωB97M-V": 3.32, "PBE0-D3(BJ)": 3.55, "r²SCAN-D4": 4.11, "B2GP-PLYP-D3(BJ)": 4.25, "CCSD(T)": 3.95}], "agreement": {"margin": 0.05, "all methods": {"on_each_member's_sign": {"agree": 3, "disagree": 0}, "on_each_pair's_order": {"agree": 0, "disagree": 2, "too_close_to_tell": 1}}, "PBE0-D3(BJ) against ωB97M-V": {"on_each_member's_sign": {"agree": 3, "disagree": 0}, "on_each_pair's_order": {"agree": 3, "disagree": 0}, "mean_difference": 0.0733, "mean_absolute_difference_as_percent_of_the_mean_size": 4.5, "mean_absolute_difference_in_changes_between_members_as_percent_of_their_mean_size": 61.0}, "r²SCAN-D4 against ωB97M-V": {"on_each_member's_sign": {"agree": 3, "disagree": 0}, "on_each_pair's_order": {"agree": 0, "disagree": 2, "too_close_to_tell": 1}, "mean_difference": 0.453, "mean_absolute_difference_as_percent_of_the_mean_size": 12.9, "mean_absolute_difference_in_changes_between_members_as_percent_of_their_mean_size": 135.6}, "B2GP-PLYP-D3(BJ) against ωB97M-V": {"on_each_member's_sign": {"agree": 3, "disagree": 0}, "on_each_pair's_order": {"agree": 2, "disagree": 0, "too_close_to_tell": 1}, "mean_difference": 0.76, "mean_absolute_difference_as_percent_of_the_mean_size": 21.2, "mean_absolute_difference_in_changes_between_members_as_percent_of_their_mean_size": 74.6}, "CCSD(T) against ωB97M-V": {"on_each_member's_sign": {"agree": 3, "disagree": 0}, "on_each_pair's_order": {"agree": 2, "disagree": 0, "too_close_to_tell": 1}, "mean_difference": 0.423, "mean_absolute_difference_as_percent_of_the_mean_size": 11.8, "mean_absolute_difference_in_changes_between_members_as_percent_of_their_mean_size": 78.0}}}]}